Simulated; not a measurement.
{"formula": "Ba6RhCuAu2", "space_group": "R3", "property": "plasma frequency and Fermi velocity", "method": {"name": "r²SCAN", "program": "The DFT code and BoltzTraP2 26.3.1", "known_error": "In our tests on 28 metals, its plasma frequencies missed the measured ones by 13% in the median and were mostly too high, most of all in the magnets Fe and FeSn, at 1.7 and 2.6 times the measured."}, "notes": ["BoltzTraP2 interpolated the bands from 5727 irreducible k-points. The sums over the Fermi surface are at 300 K, without spin–orbit coupling. The plasma frequency is Drude's, unscreened. All electrons are taken to have one mean free path λ, which isn't calculated. Correlations that make electrons heavier are left out."], "values": {"plasma_frequency_eV": 1.61, "rms_fermi_velocity_1e5_m_per_s": 2.89, "resistivity_times_mean_free_path_1e-16_ohm_m2": 58.9, "lowest_plasma_frequency_eV": 1.51, "highest_plasma_frequency_eV": 1.8, "resistivity_times_mean_free_path_along_best_axis_1e-16_ohm_m2": 50.1, "resistivity_times_mean_free_path_along_worst_axis_1e-16_ohm_m2": 64.6}, "structure": {"cell": {"a": 8.011, "c": 22.518}, "sites": [["Ba", "9b", 0.009, 0.6954, 0], ["Ba", "9b", 0.0237, 0.3447, 0.5067], ["Rh", "3a", 0, 0, 0.9165], ["Cu", "3a", 0, 0, 0.419], ["Au", "3a", 0, 0, 0.0964], ["Au", "3a", 0, 0, 0.5912]], "relaxed_in": "r²SCAN", "starting_structure": "a calculated one from the Alexandria database"}, "ground_state": {"method": "r²SCAN", "program": "dft", "energy_above_hull_meV_per_atom": 69, "magnetic_order": "none"}, "notes_on_the_results": {"notes": ["The plasma frequency is 1.51 eV in the ab plane and 1.80 along c, with a root mean square of 1.61. On their own k-mesh, these sums have 0.50 states per eV and atom at the Fermi level.", "The resistivity times λ is 64.6 × 10⁻¹⁶ Ω m² in the ab plane and 50.1 along c, with a harmonic mean of 58.9."]}, "run_times": {"this_property": ["r²SCAN single point with band energies, 16 runs (10 atoms, 5×5×5 k-mesh): from 15 s (bands at 36 k-points) to 2.0 min (bands at 1,146 k-points) on 16 vCPUs (AMD EPYC), summing to 18 min.", "BoltzTraP2, band interpolation and Boltzmann transport, 5 runs (10 atoms, 6 bands): from 3 s (36 irreducible k-points) to 27 s (2,036 irreducible k-points) on 4 vCPUs (AMD EPYC), summing to 40 s.", "BoltzTraP2, band interpolation and Boltzmann transport (10 atoms, 6 bands, 5,727 irreducible k-points): 2.0 min on 32 vCPUs (AMD EPYC).", "Together these used 5.9 vCPU-hours."]}}